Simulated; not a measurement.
{"step": "CHNH* → HCN* + H*", "face": "W(110)", "about": "Part of a network of reactions for the thermal atomic layer deposition of W on itself. The slab was cut from the crystal at rev-vdW-DF2's lattice (a = 3.172 Å), and is 6.7 Å thick, with its lowest 50% of atoms held. In rev-vdW-DF2's tests of this slab with Cl, CO and an adatom, a finer k-mesh than the energies' moved an energy of adsorption by up to 0.04 eV (2.1%), a wider cell (where the site was the same) by 0.010 eV (0.5%), and more held layers by 0.02 eV (0.8%), where the percentages are of those energies' mean size.", "method": "Plane-wave PAW DFT in our DFT code. rev-vdW-DF2 made the structures and vibrations, from starts that learned potentials proposed, and r²SCAN+rVV10, optB88-vdW and RPBE are single points on those structures. optB88-vdW is close kin to rev-vdW-DF2, so their agreement shows little, and RPBE has no dispersion, so it binds large fragments too weakly. A star marks what is adsorbed. Each fragment is alone in its cell on a clean face, where a film that grows is crowded and rough. Energies are electronic, with no zero-point energy unless they say so. The slab is W64, with its lowest 32 atoms held, in a cell of 1.14 nm² by 22.5 Å, with a dipole correction. Its k-mesh is 3×3 for structures and 3×3 for energies, which are extrapolated from a Gaussian smearing of 0.2 eV. Each energy had a search for lower electronic states. rev-vdW-DF2's also tested for a magnet, and the other methods have spin only where it found one. Wavenumbers are with the slab held still, so by the reduced mass the stretch of a bond to one of its atoms is too low, by up to about half where that atom is much the lighter. Reactants and products are each at their lowest found, and apart, from runs that aren't among those timed here. Atoms count as bonded within 1.22 times the sum of their covalent radii plus 0.1 Å, and hollows of different stacking aren't told apart.", "search": "The learned potential PET-MAD began 18 scans and 40 guesses with the bonds half made, and refined the lowest, which it also tried at 24 other places. Another learned potential climbed from 32 copies of the lowest tops. DFT tried 2 of the lowest paths, and a lower one may exist. Moves between sites and conformers are taken to be faster than the step. One calculator jumped between all these structures, which is the likely cause of any warning on its trajectory's energy.", "known_errors": ["Against 15 barriers of small molecules on Ru, Rh, Ir and NiAl, derived from measurements (three are those of functionals that match molecular beams, one of them RPBE), the mean absolute error was 0.41 eV (46% of the mean size) in rev-vdW-DF2, 0.50 (55%) in r²SCAN+rVV10, 0.35 (39%) in optB88-vdW and 0.16 (18%) in RPBE. On average rev-vdW-DF2 put the 7 from the gas 0.56 eV (77%) too low, the 5 splittings on the surface 0.29 eV (31%) too low and the 3 recombinations 0.28 eV (22%) too high. In rev-vdW-DF2, 29 differences between them of over 0.2 eV (0.87 on average) were 58% off, and 86% had the right sign. So rev-vdW-DF2 missed our pass mark (0.2 eV and 25%, with differences under 50% off and 85% right in sign). RPBE met it. Trends between faces are barely tested. No measured case had a halogen, a precursor or a large ligand, or was on Mo or a silicide.", "A random 162 steps were searched again on PET-MAD alone, about three times as hard and from another seed. In rev-vdW-DF2 its top was over 0.1 eV lower (about 14% of a typical barrier) in 24, and that much higher in 11. Only 10 of the lower ones were converged saddles that lead to the products, and those were at most 0.5 eV lower.", "As a test of the program alone, VASP made r²SCAN+rVV10 single points on the same structures for 1099 steps of smaller fragments without spin. Its barriers differed from our DFT code's by a mean 0.004 eV (0.6% of their mean size), and by at most 0.03."], "outcome": "The top is a saddle that was converged on DFT's forces, with a negative curvature along its mode. DFT relaxations from its two sides gave the structures before and after it. Those could stop at 0.05 eV/Å, so either may be a shelf and no true minimum.", "top_above_the_reactants_eV": {"rev-vdW-DF2": 1.0, "r²SCAN+rVV10": 1.07, "optB88-vdW": 1.03, "RPBE": 1.0, "range": "0.07 eV, 7% of their mean size (0.07 eV without RPBE)"}, "reaction_energy_eV": {"rev-vdW-DF2": -0.79, "r²SCAN+rVV10": -0.91, "optB88-vdW": -0.76, "RPBE": -0.78, "range": "0.15 eV, 19% of their mean size (0.15 eV without RPBE)", "signs": "agree"}, "rates": {"about": "By transition-state theory, at kT/h over the highest in free energy of the top and the two sides, with no tunnelling, diffusion or count of equivalent paths. Where two fragments meet, a constant is per site, and is to be multiplied by both coverages. The adsorbate's atoms vibrate harmonically on a rigid slab, with imaginary modes and those under 50 cm⁻¹ raised to that, which understates the entropy of what is loosely bound.", "°C": [200, 300, 400], "forward": {"rev-vdW-DF2_zero_point_change_to_the_top_eV": -0.18, "rev-vdW-DF2_prefactor_over_the_top_at_300_°C_per_s": "6.1e+12", "log10_rate_constant_per_s": {"rev-vdW-DF2": [4.1, 5.6, 6.8], "r²SCAN+rVV10": [3.2, 4.9, 6.2], "optB88-vdW": [3.7, 5.4, 6.5], "RPBE": [4.0, 5.6, 6.7], "range": [0.9, 0.7, 0.6], "range_without_RPBE": [0.9, 0.7, 0.6]}}, "backward": {"rev-vdW-DF2_zero_point_change_to_the_top_eV": -0.05, "rev-vdW-DF2_prefactor_over_the_top_at_300_°C_per_s": "1.3e+13", "log10_rate_constant_per_s": {"rev-vdW-DF2": [-5.4, -2.1, 0.2], "r²SCAN+rVV10": [-7.6, -3.9, -1.3], "optB88-vdW": [-5.4, -2.1, 0.2], "RPBE": [-5.5, -2.2, 0.1], "range": [2.2, 1.8, 1.5], "range_without_RPBE": [2.2, 1.8, 1.5]}}}, "in_rev-vdW-DF2": {"apart": {"CHNH*": "C to 3 W; N to 3 W", "HCN*": "C to 3 W; N to 3 W", "H*": "H to 3 W"}, "along_the_path": {"before": {"eV_against_the_top_on_the_structures_mesh": -0.97, "parting_N3–H4_Å": 1.03, "bonded": "C to 3 W; N to 2 W"}, "top": {"eV_against_the_top_on_the_structures_mesh": 0.0, "parting_N3–H4_Å": 1.34, "bonded": "C to 3 W; N to 3 W; H to 1 W"}, "after": {"eV_against_the_top_on_the_structures_mesh": -1.74, "parting_N3–H4_Å": 3.23, "bonded": "C to 3 W; N to 3 W; H to 3 W"}}, "at_the_top": {"bonds_to_the_slab_Å": {"C1–W(s)": [2.23, 2.26, 2.34], "N3–W(s)": [2.1, 2.16, 2.56], "H4–W(s)": [1.93]}, "own_bonds_Å": {"C1–H2": 1.1, "C1–N3": 1.42, "N3–H4": 1.34}, "bader_charge_e": -1.32, "bader_charges_e": {"C1": -0.32, "H2": 0.07, "N3": -1.11, "H4": 0.04}, "work_function_eV": {"clean": 5.02, "with_it": 4.86}, "d_band_centre_of_the_bonded_atoms_when_clean_eV": 0.0, "largest_move_of_a_slab_atom_Å": 0.11, "wavenumbers_cm-1": "1311i 238 315 362 439 484 731 774 984 1138 1414 2950", "structure_Å": "C1 0.00 0.00 1.54; H2 0.40 -0.24 2.54; N3 -0.91 1.09 1.50; H4 -0.36 2.31 1.64; W(s) 1.43 -0.91 0.04; W(s) 0.58 1.72 0.06; W(s) -1.34 -0.97 0.05; W(s) -2.29 1.66 0.03"}}, "run_times": ["a search for a fragment's poses with the learned potential PET-MAD (68 atoms): 136 s on 16 vCPUs (Intel Xeon).", "a search for a step's saddles with the learned potential PET-MAD (68 atoms): 383 s on 16 vCPUs (AMD EPYC).", "rev-vdW-DF2 search for a saddle and its ends in our DFT code, with the learned potential PET-MAD choosing the steps (68 atoms): 2,904 s on 16 vCPUs (Intel Xeon).", "rev-vdW-DF2 relaxation of a slab in our DFT code (64 atoms): 78 s on 16 vCPUs (Intel Xeon).", "rev-vdW-DF2 single point on a slab in our DFT code, with a search for lower electronic states, 3 runs (64 to 68 atoms): 35 to 948 s each on 16 vCPUs (AMD EPYC, Intel Xeon).", "r²SCAN+rVV10 single point on a slab in our DFT code, with a search for lower electronic states, 2 runs (64 to 68 atoms): 196 to 368 s each on 16 vCPUs (Intel Xeon).", "optB88-vdW single point on a slab in our DFT code, with a search for lower electronic states, 2 runs (64 to 68 atoms): 67 to 75 s each on 16 vCPUs (AMD EPYC, Intel Xeon).", "RPBE single point on a slab in our DFT code, with a search for lower electronic states, 2 runs (64 to 68 atoms): 36 to 55 s each on 16 vCPUs (AMD EPYC, Intel Xeon).", "searches for saddles and their ends with a learned potential, and not DFT (68 atoms): 5 s on one shared H100.", "rev-vdW-DF2 force constants of an adsorbate by finite differences in our DFT code (68 atoms): 599 s on 16 vCPUs (AMD EPYC)."]}